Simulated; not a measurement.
{"formula": "Sc2Pd5Si3", "space_group": "Cmc2_1", "property": "electric field gradients and quadrupole couplings", "method": {"name": "r²SCAN", "program": "our DFT code", "known_error": "In our tests on 74 crystals, 83 quadrupole couplings of various elements lay typically 10% from the measured ones, and within 25% four times in five, though small ones can be far off."}, "notes": ["The gradients are for atoms at rest. Vzz is the tensor's principal value of largest size. A coupling is the size of eQVzz/h, for the isotope's tabulated quadrupole moment Q (Stone, IAEA, INDC(NDS)-0833, 2021). A site's number counts its element's sites in the structure's order."], "caution": "Some of these results are doubtful; see the notes after them.", "structure": {"cell": {"a": 4.077, "b": 23.311, "c": 6.577}, "sites": [["Sc", "4a", 0, 0.0217, 0], ["Sc", "4a", 0, 0.3256, 0.0243], ["Pd", "4a", 0, 0.0948, 0.613], ["Pd", "4a", 0, 0.2011, 0.8396], ["Pd", "4a", 0, 0.2176, 0.2587], ["Pd", "4a", 0, 0.3759, 0.4954], ["Pd", "4a", 0, 0.4462, 0.8377], ["Si", "4a", 0, 0.1147, 0.2467], ["Si", "4a", 0, 0.2709, 0.5596], ["Si", "4a", 0, 0.4515, 0.2165]], "relaxed_in": "r²SCAN", "starting_structure": "a calculated one from the Alexandria database"}, "values": {"sites": {"Sc1": {"Vzz_1e21_V_per_m2": -1.36, "asymmetry": 0.01, "Vzz_axis": "at 24° to its shortest bond (to Si)", "isotope": "45Sc", "quadrupole_coupling_size_MHz": 7.25, "highest_NQR_line_MHz": 1.55}, "Sc2": {"Vzz_1e21_V_per_m2": 2.93, "asymmetry": 0.6, "Vzz_axis": "along c", "isotope": "45Sc", "quadrupole_coupling_size_MHz": 15.6, "highest_NQR_line_MHz": 3.21}, "Pd1": {"Vzz_1e21_V_per_m2": -5.8, "asymmetry": 0.35, "isotope": "105Pd", "quadrupole_coupling_size_MHz": 92.5, "highest_NQR_line_MHz": 27.1}, "Pd2": {"Vzz_1e21_V_per_m2": 2.15, "asymmetry": 0.72, "isotope": "105Pd", "quadrupole_coupling_size_MHz": 34.4, "highest_NQR_line_MHz": 9.51}, "Pd3": {"Vzz_1e21_V_per_m2": -2.11, "asymmetry": 0.57, "isotope": "105Pd", "quadrupole_coupling_size_MHz": 33.6, "highest_NQR_line_MHz": 9.55}, "Pd4": {"Vzz_1e21_V_per_m2": -3.02, "asymmetry": 0.15, "isotope": "105Pd", "quadrupole_coupling_size_MHz": 48.1, "highest_NQR_line_MHz": 14.4}, "Pd5": {"Vzz_1e21_V_per_m2": -3.19, "asymmetry": 0.04, "isotope": "105Pd", "quadrupole_coupling_size_MHz": 51.0, "highest_NQR_line_MHz": 15.3}, "Si1": {"Vzz_1e21_V_per_m2": -2.79, "asymmetry": 0.32}, "Si2": {"Vzz_1e21_V_per_m2": 1.19, "asymmetry": 0.32}, "Si3": {"Vzz_1e21_V_per_m2": 2.76, "asymmetry": 0.58}}}, "ground_state": {"method": "r²SCAN", "program": "our DFT code", "energy_above_hull_meV_per_atom": 56, "magnetic_order": "none"}, "notes_on_the_results": {"notes": ["The gradient at Pd1, Pd2, Pd3, Pd4 and Pd5 is what is left of large parts that cancel. In our repeats of gradients over 0.3 × 10²¹ V/m² that passed our other checks, our DFT code's and VASP's sizes differed by over a quarter at 3 of 36 sites of Pd and 12 of 55 of Pt.", "At Pd1, Pd2, Pd3, Pd4, Pd5, Si1, Si2 and Si3, a coarser mesh of k-points may change the gradient by up to a quarter, or by 0.04 × 10²¹ V/m² where it is small."]}, "run_times": {"this_property": ["Our DFT code, r²SCAN single point with electric field gradients, 2 runs (20 atoms): 34 s (336 k-points) and 87 s (864 k-points) on 16 vCPUs (Intel Xeon)."]}}